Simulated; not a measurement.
{"formula": "Mg2SnGeP4", "space_group": "I-4", "property": "point defect", "of": {"defect": "Sb on Ge's site"}, "method": {"name": "r²SCAN supercell at one k-point, searched from several starting structures in PBEsol, corrected for its size, and set against HSE06's band edges", "program": "VASP 6.6.1, with our DFT code for the band edges and the permittivity, and pydefect 0.10.1 for the correction", "known_error": "Twenty donors' levels were 0.15 eV from measured ones on average, but the seven deeper than 0.1 eV were 0.4 off and the worst 1.4; formation energies were 0.5 eV off for Schottky and Frenkel pairs, nearly all in halides, and a like calculation of neutral oxygen vacancies was 0.8 eV off."}, "notes": ["Charges from +1 to −1 were calculated, in a supercell of 48 atoms whose images lie 10.8 Å apart. There, at one mean-value k-point, away from Γ, VASP relaxed nine defect structures with PBEsol, and then, with r²SCAN, the best at each charge that the defect held. A relaxation stops, often at its first step in the second functional, once it is predicted to gain under 4 meV more in the first or 8 meV in the second, and that gain is counted. One that runs out of steps may have up to 50 meV left. The size correction (after Kumagai and Oba) uses a static permittivity of 10.5 to 11.1 by axis.", "Only the nearest neighbours are listed, so longer bonds may be left out.", "The remaining notes are on the crystal's structure and ground state.", "The gap in r²SCAN is typically 20 to 30% too narrow, by our tests."], "caution": "Some of these results are doubtful; see the notes after them.", "structure": {"cell": {"a": 5.827, "c": 11.085}, "sites": [["Mg", "2a", 0, 0, 0], ["Mg", "2c", 0, 0.5, 0.25], ["Sn", "2b", 0, 0, 0.5], ["Ge", "2d", 0, 0.5, 0.75], ["P", "8g", 0.2329, 0.2652, 0.6309]], "relaxed_in": "r²SCAN", "starting_structure": "a calculated one from the Open Quantum Materials Database"}, "values": {"host_band_gap_eV": 2.27, "stable_charges": [1, 0, -1], "transition_levels": [{"charges": "+1/0", "above_valence_band_eV": 1.63, "below_conduction_band_eV": 0.65}, {"charges": "0/-1", "above_valence_band_eV": 2.0, "below_conduction_band_eV": 0.27}], "formation_energy_with_fermi_level_at_valence_band_top_eV": {"+1": -0.05, "0": 1.58, "-1": 3.58}, "formation_energy_with_fermi_level_in_mid_gap_eV": 1.09, "growth_for_these_energies": {"favours_the_defect": "most", "chemical_potentials_from_elements_at_0_K_eV": {"Sb": 0.0, "Ge": 0.0}, "in_equilibrium_with": ["the phases into which the crystal would decompose, in its place", "elemental Ge", "elemental Sb"]}, "unpaired_electrons": {"+1": 0, "0": 1, "-1": 0}, "capture_of_a_carrier": {"charge_before": 0, "captures": "hole", "zero_phonon_line_eV": 1.63, "relaxation_energy_eV": 0.24, "mean_phonon_energy_meV": 34, "huang_rhys_factor": 6.9, "classical_barrier_to_nonradiative_capture_eV": 2.03, "emission_peak_if_radiative_eV": 1.39, "emission_width_at_300_K_eV": 0.28}}, "ground_state": {"method": "r²SCAN", "program": "our DFT code", "energy_above_hull_meV_per_atom": 7, "magnetic_order": "none"}, "notes_on_the_results": {"notes": ["Aligned by the mean electrostatic potential, HSE06's valence-band top lies 0.28 eV below r²SCAN's, and its conduction-band bottom 0.11 eV above r²SCAN's, whose gap is 1.89 eV with the supercell's settings. These values leave out spin–orbit coupling, which hardly changes the ground state's gap. Unless it is said below, a deep level stays put while those edges move, so its depth changes by that edge's shift.", "At a charge of +1, it has 4 P at 2.49 Å, where Ge had 4 P at 2.34 Å. At a charge of 0, with one unpaired electron and 82% of the atoms' spin on one Sb and four P, it has 4 P at 2.56 Å, where Ge had 4 P at 2.34 Å. At a charge of −1, it has 4 P at 2.59 to 2.69 Å, where Ge had 4 P at 2.34 Å, and lies 0.3 Å off the site.", "These energies put the crystal 7 meV per atom above its competing phases of other formulas, which is within the functional's error, so it is taken as level with them, which narrows the chemical potentials' range or fixes them.", "At a charge of 0 the defect can capture a hole from the valence-band top, which frees 1.63 eV. The atoms then move, by 2.0 amu^½ Å in mass-weighted distance, and give 0.24 eV to phonons, so the emission peaks at 1.39 eV. Of that relaxation, 0.04 eV is the correction for the cell's size, mostly for the ions' polarisation beyond it. The motion and its forces are only those within the cell. By the forces that set off that motion, the phonons' mean energy is 34 meV, and so the Huang–Rhys factor is 6.9. That makes the band 0.21 eV wide at half its height in the cold, and 0.28 eV at 300 K. The two states' parabolas cross 2.0 eV up, which is the classical barrier to capture without light. Any error in HSE06's gap passes into these energies. Stiff modes rule the phonons' mean energy, so the Huang–Rhys factor is a lower bound. In our tests in GaN, this method's emission peaks were 0.15 to 0.9 eV too low.", "These further numbers aren't settled. At a charge of 0 the search for a trapped electron found one that is bound by 0.79 eV, but only 25% of it lies on its leading atom. The distortion that traps the electron costs 0.29 eV, so that its light would peak at 1.19 eV.", "With the Fermi level less than 0.05 eV above the valence-band top its energy is below zero, so it would form until it had pushed the Fermi level back."]}, "run_times": {"this_property": ["Our DFT code, r²SCAN single point (8 atoms, 4×4×4 k-mesh): 5 s on 4 vCPUs (Intel Xeon 6975P-C).", "Our DFT code, HSE06 single point with band energies (8 atoms, 4×4×4 k-mesh, bands at 2 k-points): 51 s on 16 vCPUs (AMD EPYC).", "Our DFT code, r²SCAN single point with band energies (8 atoms, 5×5×5 k-mesh, bands at 4 k-points): 8 s on 4 vCPUs (AMD EPYC).", "Our DFT code, r²SCAN DFPT Γ-point phonons, permittivity and Born charges with their ground state (8 atoms, 75 k-points, 7×7×7 k-mesh for the density and further k-points of its own for the field's response): 69 s on 4 vCPUs (AMD EPYC 9R45).", "pydefect, finite-size charge corrections, 15 runs: 2 s each on 4 vCPUs (Intel Xeon), summing to 30 s.", "Its runs, timed or not, include those on the perfect crystal, and any on an element, but not those behind its hull of competing phases."]}}